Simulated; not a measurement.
{"formula": "BaAlSi", "space_group": "P-6m2", "property": "optical response and colour of a metal", "method": {"name": "r²SCAN", "program": "dft", "known_error": "In our tests on 21 metals, its reflectance near 633 nm missed the measured one by 4 percentage points in the median, but by 19 to 28 in copper, TiN and AuAl₂, and in an earlier test by 38 in VN."}, "notes": ["The spectrum is that of independent particles, without local fields or spin–orbit coupling. The free electrons' damping isn't calculated, but taken as 0.1 eV. The transitions between bands are smeared by 0.1 eV, and their lifetimes, which would smooth peaks and dips, are left out.", "A reflectance is a flat surface's at normal incidence, and the colour is that of its mirror reflection in daylight. They and ε are means over polarisations. The film is free-standing and has that mean ε, and the sunlight is AM1.5G. The sphere is far smaller than the wavelength, and a value for a range is a mean over photon energy.", "The lowest plasmon is taken as the first energy at which ε₁ rises through zero with an ε₂ under 2, or under 5 if that zero is sharp. The strongest peak of energy loss can lie far higher. Over 8 eV ε₁ often grazes zero, so the plasmon can be many eV wide, and another zero could have counted. Its energy hasn't been tested against measurement."], "values": {"unscreened_plasma_energy_of_free_electrons_eV": 3.37, "least_unscreened_plasma_energy_over_polarisations_eV": 2.29, "polarisation_of_plasmon_and_onset": "across c", "lowest_plasmon_eV": 11.21, "interband_onset_eV": 0.69, "reflectance_percent": {"450 nm": 34, "550 nm": 36, "633 nm": 37, "650 nm": 36}, "permittivity_at_633_nm": {"ε1": 10, "ε2": 10}, "interband_ε2": {"0.5 eV": 0.08, "0.75 eV": 2.2, "1 eV": 15, "1.25 eV": 9.9, "1.5 eV": 5.0, "2 eV": 10, "3 eV": 13, "5 eV": 8.3}, "colour_CIELAB": {"L*": 67, "a*": -1, "b*": 1, "C*": 1}, "sunlight_absorbed_by_an_opaque_piece_percent": 61, "daylight_through_a_10_nm_film_percent": 38, "width_of_hyperbolic_range_eV": 0.2, "absorption_of_a_small_sphere_in_water_um2_per_um3": {"400 to 700 nm": 11, "700 to 1350 nm": 8.3}, "mean_interband_ε2_from_800_to_2500_nm": 7.1}, "structure": {"cell": {"a": 4.308, "c": 5.206}, "sites": [["Ba", "1a", 0, 0, 0], ["Al", "1d", "1/3", "2/3", 0.5], ["Si", "1f", "2/3", "1/3", 0.5]], "relaxed_in": "r²SCAN", "starting_structure": "a calculated one from the Materials Project"}, "ground_state": {"method": "r²SCAN", "program": "dft", "energy_above_hull_meV_per_atom": 0, "magnetic_order": "none"}, "notes_on_the_results": {"notes": ["The free electrons' plasma energy is 3.37 eV (3.8 across c and 2.3 along c). The plasmon is given for light polarised across c, where the crystal conducts best. That polarisation's ε₁ first rises through zero at 0.84 eV, but with an ε₂ of 7.0 that is too damped to count as a plasmon. The lowest zero that is sharp, or has little loss, is the plasmon at 11.21 eV. By axis, the lowest plasmons are: none under 8 eV (a zero at 0.84 eV is too damped) across c and 0.52 eV along c.", "Up to 8 eV, the mean ε₂ of the transitions between bands has local peaks of 14 at 1.0 eV and 17 at 3.2 eV. For light polarised across c, the ε₂ of the transitions between bands first reaches 1 at 0.69 eV. A clear window, in which it stays under 1 just above the plasmon, is looked for only where the plasmon lies under 5 eV.", "At 633 nm, depending on the polarisation, it reflects 40% across c and 31% along c, a contrast of 9 points.", "Between 0.5 and 5 eV, a small sphere of it in water absorbs with its most prominent peak at 0.78 eV, where its cross-section for each volume is 10 μm² per μm³ and ε is −3.9 + 5.6i for the polarisation that absorbs most. By 5 eV that cross-section has risen further, to 71. The sphere's plasmon needs ε₁ near −3.5 and a small ε₂.", "From 0.56 eV to 0.76 eV the crystal is hyperbolic: ε₁ is negative for one polarisation and positive for another, and in both larger in size than ε₂. The loss matters least at 0.62 eV, where ε is −19 + 6.3i across c and 7.7 + 2.6i along c. Its lower end is set by the positive ε₁, and just beyond it ε is 2.6 + 3.2i along c. Its upper end is set by the negative ε₁, and just beyond it ε is −4.6 + 5.5i across c."]}, "run_times": {"this_property": ["r²SCAN single point with independent-particle optics (3 atoms, 900 k-points, 38 bands, k·p interpolation between the k-points): 27 s on 4 vCPUs (AMD EPYC)."]}}